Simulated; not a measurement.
{"formula": "ScCo2Al", "space_group": "P4/mmm", "property": "magnetic ordering temperature, exchange couplings and magnons", "method": {"name": "r²SCAN linear response, with a classical Monte Carlo", "program": "The DFT code and UppASD 6.0.2"}, "notes": ["The spins are turned slightly, with all the electrons free to relax, and the energy is mapped on E = −Σ J e·e over pairs of unit vectors, so a positive J favours parallel spins.", "The Curie–Weiss temperature is much rougher than an ordering temperature, and can have the wrong sign where couplings compete.", "A coupling's neighbours are the number of such pairs that an atom of its first site has, on average.", "The remaining notes are on the crystal's structure and ground state.", "r²SCAN puts the magnetic metals Cr, Fe and Co too low in energy beside many of their compounds, so one that has been made can seem unstable, most of all where that element is among its competing phases.", "r²SCAN can give a metal moments that are too large, or that the real one lacks, and can choose the wrong order."], "caution": "Some of these results are doubtful; see the notes after them.", "structure": {"cell": {"a": 4.228, "c": 2.974}, "sites": [["Sc", "1a", 0, 0, 0], ["Co", "2e", 0, 0.5, 0.5], ["Al", "1c", 0.5, 0.5, 0]], "relaxed_in": "r²SCAN", "starting_structure": "a calculated one from the Open Quantum Materials Database"}, "values": {"neel_temperature_K": 457, "mean_field_temperature_K": 533, "curie_weiss_temperature_K": 31, "model_keeps_the_order": true, "magnon_bandwidth_meV": 801, "fastest_magnon_speed_km_per_s": 190, "slowest_magnon_speed_km_per_s": 120, "mean_spins_with_what_they_induce_μB": {"Co": 0.5}, "chief_couplings": [{"pair": "Co–Co", "distance_Å": 2.97, "neighbours": 2, "spins": "opposed", "J_meV": 10.2}, {"pair": "Co–Co", "distance_Å": 2.99, "neighbours": 4, "spins": "parallel", "J_meV": 14.2}, {"pair": "Co–Co", "distance_Å": 4.22, "neighbours": 8, "spins": "opposed", "J_meV": -8.4}, {"pair": "Co–Co", "distance_Å": 4.22, "neighbours": 2, "spins": "parallel", "J_meV": -6.2}, {"pair": "Co–Co", "distance_Å": 4.22, "neighbours": 2, "spins": "parallel", "J_meV": 0.3}, {"pair": "Co–Co", "distance_Å": 5.17, "neighbours": 8, "spins": "opposed", "J_meV": -1.6}, {"pair": "Co–Co", "distance_Å": 5.95, "neighbours": 2, "spins": "parallel", "J_meV": 3.4}, {"pair": "Co–Co", "distance_Å": 5.98, "neighbours": 4, "spins": "parallel", "J_meV": 6.4}, {"pair": "Co–Co", "distance_Å": 6.68, "neighbours": 8, "spins": "parallel", "J_meV": -1.0}, {"pair": "Co–Co", "distance_Å": 6.68, "neighbours": 8, "spins": "opposed", "J_meV": -0.4}]}, "ground_state": {"method": "r²SCAN", "program": "dft", "energy_above_hull_meV_per_atom": 56, "magnetic_order": "antiferromagnetic"}, "notes_on_the_results": {"notes": ["The state that began with all its spins parallel has moments of quite other sizes, and lies 21 meV per spin above this order in r²SCAN, which is far less than in the model. So its spins don't follow the model, and none of these values can be relied on.", "In this calculation it is a metal.", "All of one atom's couplings add up to: Co +138 meV. In such a sum each counts as positive where it favours this order. The model fades them out between 12 and 24 Å, and each sum is of the faded ones, though the chief couplings are given whole. In the model, parallel spins lie 65 meV per spin above this order, with the structure held.", "In the model this order is stable against every small turn, so no spiral, canting or other order lies lower.", "Moments this small change their size as they turn, which the model leaves out, so the temperatures may be wrong by a factor of two or more. Couplings that oppose this order cancel 35% of those that favour it. The Monte Carlo's figure is sensitive to errors in that share.", "The magnons are from linear spin-wave theory without anisotropy. The higher magnons would be broadened by the electrons' spin flips. The model holds these small moments at a fixed size, so its magnons may be far off.", "The response is on a k-mesh of 864 points, with a smearing of 0.1 eV.", "A metal's distant couplings converge slowly. In our test on 142 metals of up to 16 atoms, by the force theorem, a k-mesh 1.5 times as fine, with the couplings faded out by 36 Å, changed the mean-field temperature by a median 1%. It changed those stiffnesses and magnon speeds that we would give as values by a median 3%, and one in ten by over 14%, and it reversed the order's stability against small turns in 9 of the metals.", "The remaining notes are on the crystal's structure and ground state.", "Another structure of this formula, one from the Materials Project in space group Fm-3m, lies 51 meV per atom below the crystal."]}, "run_times": {"this_property": ["r²SCAN single point (8 atoms, 150 k-points, spin-polarised, light settings): 10 s on 4 vCPUs (Intel Xeon).", "r²SCAN single point with exchange couplings (8 atoms, 864 k-points, spin-polarised): 6.0 min on 8 vCPUs (Intel Xeon).", "UppASD, classical Heisenberg Monte Carlo temperature scan with the model's ground state and spin waves (4 spins and 4,232 couplings per cell, supercells of some thousands of spins): 6.2 min on 4 vCPUs (Intel Xeon).", "Together these used 73 vCPU-minutes."]}}